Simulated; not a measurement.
{"formula": "NbIrSn", "space_group": "F-43m", "property": "lattice thermal conductivity", "of": {"temperature_K": 300}, "method": {"name": "the phonons' Boltzmann equation with three-phonon, four-phonon and isotope scattering, and wave-like tunnelling between branches, on forces from r²SCAN", "program": "The DFT code, phono3py 4.13 and FourPhonon 1.3, with our own scripts for the force constants", "known_error": "In our test of r²SCAN near 300 K on 44 crystals that are bonded in three dimensions, it lay typically 13% above single crystals' measured values and 50% above polycrystals', and one in ten was off by a factor of 2."}, "notes": ["The conductivity is a mean over directions, for the perfect lattice as it is at 0 K, whether or not that survives to this temperature.", "The force constants were fitted to the forces in 78 randomly displaced supercells, with Born charges found by perturbation theory with r²SCAN.", "The strongest bonds set the cubic forces' share, which says little of a loosely held atom.", "The carriers' medians are weighted by the heat that each mode carries, and that of the free path needn't be the product of the other two. These medians follow whichever modes still carry the heat, so more scattering can raise them.", "Branches are counted from the lowest at each wavevector.", "The phonons' mesh has 4,913 wavevectors, and a listed mode's share of the heat is that of all its equivalent wavevectors together. The modes nearest Γ also stand for the longer waves that the mesh misses, so their shares, and those of the lowest frequencies, depend on the mesh.", "The grains' walls are taken to scatter every phonon.", "The crystal is taken as perfectly ordered, and any mixing of its elements on one kind of site, as in a solid solution, would usually lower the conductivity, and greatly if their masses differ widely.", "Wavevectors q are in the reciprocal axes of the conventional cell.", "The values leave out spin–orbit coupling.", "The remaining notes are on the crystal's structure and ground state.", "In an intermetallic compound, boride, carbide or silicide of a transition metal, the gap in r²SCAN can be too wide as well as too narrow."], "structure": {"cell": {"a": 6.202}, "sites": [["Nb", "4a", 0, 0, 0], ["Ir", "4c", 0.25, 0.25, 0.25], ["Sn", "4b", 0.5, 0.5, 0.5]], "relaxed_in": "r²SCAN", "starting_structure": "a calculated one from the Alexandria database"}, "values": {"conductivity_W_per_m_K": 20, "isotopically_pure_conductivity_W_per_m_K": 21, "conductivity_in_100_nm_grains_W_per_m_K": 11, "frequency_below_which_heat_is_carried_in_100_nm_grains_cm-1": {"50%": 91, "90%": 186}, "percent_of_heat_by_the_lowest_three_branches_in_100_nm_grains": 75, "lattice_thermal_diffusivity_mm2_per_s": 10, "isochoric_heat_capacity_MJ_per_m3_K": 1.97, "heat_carriers": {"median_free_path_nm": 78, "median_speed_km_per_s": 2.5, "median_lifetime_ps": 26, "percent_of_heat_capacity_that_carries_half_the_heat": 2.4}, "frequency_below_which_heat_is_carried_cm-1": {"50%": 69, "90%": 166}, "percent_of_heat_by_frequency_cm-1": {"0 to 20": 6, "20 to 40": 20, "40 to 60": 16, "60 to 80": 16, "80 to 100": 14, "100 to 120": 7, "120 to 140": 5, "140 to 160": 4, "160 to 180": 5, "180 to 200": 3, "over 200": 4}, "percent_of_heat_by_branch": {"1": 26, "2": 25, "3": 34, "4": 6, "5": 2, "6": 3, "7 to 9": 4}, "modes_that_carry_the_most_heat": [{"branch": 3, "at": "q = (1/17, 1/17, 1/17)", "equivalent_wavevectors": 8, "frequency_cm-1": 28, "speed_km_per_s": 5.1, "lifetime_ps": 230, "percent_of_heat": 6.1}, {"branch": 3, "at": "q = (2/17, 0, 0)", "equivalent_wavevectors": 6, "frequency_cm-1": 32, "speed_km_per_s": 4.9, "lifetime_ps": 180, "percent_of_heat": 3.3}, {"branch": 3, "at": "q = (3/17, 1/17, 1/17)", "equivalent_wavevectors": 24, "frequency_cm-1": 52, "speed_km_per_s": 4.8, "lifetime_ps": 55, "percent_of_heat": 2.8}, {"branch": 2, "at": "q = (1/17, 1/17, 1/17)", "equivalent_wavevectors": 8, "frequency_cm-1": 14, "speed_km_per_s": 2.6, "lifetime_ps": 300, "percent_of_heat": 2.0}, {"branch": 1, "at": "q = (1/17, 1/17, 1/17)", "equivalent_wavevectors": 8, "frequency_cm-1": 14, "speed_km_per_s": 2.6, "lifetime_ps": 300, "percent_of_heat": 2.0}, {"branch": 3, "at": "q = (2/17, 2/17, 0)", "equivalent_wavevectors": 12, "frequency_cm-1": 45, "speed_km_per_s": 4.9, "lifetime_ps": 69, "percent_of_heat": 1.9}, {"branch": 1, "at": "q = (3/17, 1/17, 1/17)", "equivalent_wavevectors": 24, "frequency_cm-1": 27, "speed_km_per_s": 2.6, "lifetime_ps": 130, "percent_of_heat": 1.8}, {"branch": 2, "at": "q = (3/17, 1/17, 1/17)", "equivalent_wavevectors": 24, "frequency_cm-1": 28, "speed_km_per_s": 2.6, "lifetime_ps": 110, "percent_of_heat": 1.6}], "heat_capacity_weighted_anharmonic_linewidth_percent_of_frequency": 0.37, "cubic_forces_at_classical_thermal_displacements_percent_of_harmonic": 12, "four_phonon_percent_of_heat_carrying_phonons_scattering": 4, "tunnelling_percent_of_conductivity": 0}, "ground_state": {"method": "r²SCAN", "program": "dft", "energy_above_hull_meV_per_atom": 0, "magnetic_order": "none"}, "notes_on_the_results": {"notes": ["The conductivity would be 5% higher without four-phonon scattering, and 2% lower in the relaxation-time approximation.", "Our own correction for the longest sound waves, which phono3py's mesh samples poorly, gives 8% of the conductivity.", "By the fitted force constants, the lowest optical mode at Γ is 189 cm⁻¹, with 62% of its kinetic energy on Sn and 34% on Nb; and the lowest mode of the waves that double the cell, at L, is 93 cm⁻¹, moving the atoms mostly across the wavevector, with 65% of its kinetic energy on Ir and 28% on Sn. A mode can be low because its atoms are heavy, so these shares needn't show which atom is held most loosely.", "A separate calculation of its harmonic spectrum, by frozen waves, found no imaginary mode at its own wavevectors."]}, "run_times": {"this_property": ["Drawing of randomly displaced supercells: 1 s on 4 vCPUs (AMD EPYC).", "r²SCAN single point, 74 runs: from 15 s (18 atoms, 18 k-points) to 38 s (27 atoms, 16 k-points) on 4 vCPUs (AMD EPYC), summing to 34 min.", "r²SCAN single point, 8 runs (30 atoms): from 12 s (18 k-points) to 23 s (36 k-points) on 16 vCPUs (AMD EPYC), summing to 2.1 min.", "r²SCAN DFPT permittivity and Born charges with their ground state (3 atoms, 7×7×7 k-mesh, 9×9×9 k-mesh for the density and further k-points of its own for the field's response): 23 s on 4 vCPUs (AMD EPYC).", "phono3py and FourPhonon, phonon Boltzmann transport with three-phonon scattering and randomly sampled four-phonon processes, after a fit of force constants to given forces (3 atoms, 4,913 three-phonon q-points): 78 s on 16 vCPUs (AMD EPYC).", "Together these used 3.2 vCPU-hours."]}}